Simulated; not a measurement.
{"compound": "Bi(OtBu)3", "formula": "C12H27BiO3", "g_per_mol": 428.3, "ligands_with_charges_guessed_from_their_bond_lengths": {"OtBu": "CC(C)(C)[O-], bound by 1 O"}, "crystal": "The start is a measured structure (at 123 K, Hatanpää et al., 2010, doi:10.1039/b918175j; COD 7024518). As it's used here, it's in P6_3 and is made of molecules, with 6 C12H27BiO3 in a primitive cell.", "method": "Plane-wave PAW DFT in VASP 6.6.1, at 520 eV, without spin–orbit coupling. rev-vdW-DF2 relaxed the crystal, with its cell and in its starting symmetry unless a mode at Γ proved clearly unstable, and the free molecule. r²SCAN-D4, r²SCAN+rVV10 and, in all but the dearest crystals, PBE0-D4 are single points on those structures. The compound is taken to stay this crystal and to evaporate whole: melting, other crystal forms, the loss of a ligand and decomposition weren't calculated, so a value doesn't show that it can be sublimed. Each molecule is in a cube that keeps it over 9 Å from its images, with a dipole correction. The crystal's k-mesh is 2×1×1 for its energies, in a primitive cell of 9.2×16.8×16.8 Å, and repeats over at least 10.5 Å for its relaxation. PBE0's exact exchange is cut off at 7 Å in both phases. No larger or smaller molecule was tried in the vapour. Every method shares rev-vdW-DF2's harmonic vibrations. The crystal has no thermal expansion or disorder, which overstates the entropy of sublimation and the pressure. The gas is ideal, with one conformer and any mirror image. Above its melting point the real pressure is the liquid's, which is lower. The vibrations come from finite differences, of 0.015 Å in the gas and 0.015 Å in the crystal, in a cell of 516 atoms at one k-point, with Phonopy and no dipole–dipole correction. Imaginary modes count as real, and none as under 8 cm⁻¹. By our own approximation, each group that can turn has a weak further spring, so that its entropy tends to a free rotor's and doesn't grow without limit.", "known_errors": ["In a check against measurements, rev-vdW-DF2 met our marks for enthalpies and temperatures, but missed our mark for changes between like compounds. They're mostly halides, carbonyls, cyclopentadienyls and β-diketonates, with no amide or alkoxide. Some vibrations, single points and gases' shapes were redone after its first scores.", "On 69 measured crystals the enthalpy's mean error was 13% in rev-vdW-DF2, 13% in r²SCAN-D4, 19% in r²SCAN+rVV10 and 11% in PBE0-D4, with biases of +8%, +3%, +17% and +3%. Part of that is the measurements', as two of one compound differ by 13% on average, in the 39 that have several. In rev-vdW-DF2 the change between 92 like pairs was off by 14 kJ/mol (81% of its mean size), with the right sign in 40 of the 53 changes of 10 kJ/mol or more.", "On 29, the kelvins at which a measured pressure is reached were off by 8%, 12%, 8% and 12%, in that order of methods, and the pressures by a mean 1.0, 1.6, 1.0 and 1.7 powers of ten. For the 16 metal-organics, hypothetical packings included, log10 of the calculated pressure over the measured one averaged +1.2, +1.9, +0.1 and +2.4, and 9 M(acac)3's entropies of sublimation were 12 to 20% too high, which r²SCAN+rVV10's high enthalpies offset.", "Hypothetical packings were off by 24% in 25 enthalpies and 15% in 6 temperatures, in rev-vdW-DF2. The worst temperature, ZrBr4's, was off by -44%.", "A second DFT program, our DFT code, repeated 44 early crystals' static energies on the same structures. It differed by a mean 1.5% in r²SCAN+rVV10, but was always lower in rev-vdW-DF2: by 4 to 7% for compounds with carbon, and by up to 18% for halides.", "In small crystals, 680 eV (six tested) or finer grids (five) moved the static energies by 0.6% at most. Another 3 Å on the least vacuum and the mesh's least repeat (eleven) moved them by up to 0.3%, or 2% in SbI3. A larger cell for the vibrations moved six crystals' entropies by up to 1.6%, and their lowest optical modes by up to 7%, but in 39 whose first cell had forces of over 0.04 eV/Å it moved the entropy by up to 6%, and in 17 of those a low mode by 10 to 58%. ", "For a random 30 early molecules of over 35 atoms, a longer search of the gas's shapes, from another seed, gained at most 0.6 kJ/mol (0.3% of the static energy). "], "spin": {"net_unpaired_electrons": "0", "about": "No other spin of the crystal's own molecule was calculated."}, "sublimation": [{"change": "Bi(OtBu)3, crystal → Bi(OtBu)3, gas", "static_energy_kJ_per_mol": {"rev-vdW-DF2": 120.2, "r²SCAN-D4": 112.6, "r²SCAN+rVV10": 127.4, "PBE0-D4": 111.2, "range": "16.2 kJ/mol, 14% of their mean size"}, "enthalpy_at_298_K_kJ_per_mol": {"rev-vdW-DF2": 115.3, "r²SCAN-D4": 107.7, "r²SCAN+rVV10": 122.5, "PBE0-D4": 106.3, "range": "16.2 kJ/mol, 14% of their mean size"}, "entropy_at_298_K_and_1_bar_J_per_mol_K": 244, "zero_point_change_kJ_per_mol": -4.1}], "vapour_pressure_over_the_crystal": {"°C": [25, 75, 125, 175], "log10_Pa": {"r²SCAN-D4": [-1.1, 1.6, 3.6, 5.1], "r²SCAN+rVV10": [-3.7, -0.7, 1.6, 3.4], "PBE0-D4": [-0.9, 1.8, 3.8, 5.3]}, "K_at_which_it_is_133_Pa_(1_Torr)": {"rev-vdW-DF2": 386, "r²SCAN-D4": 361, "r²SCAN+rVV10": 411, "PBE0-D4": 356, "range": "55 K, 15% of their mean size"}}, "parts_of_the_first_static_energy_kJ_per_mol": {"parting_the_rigid_molecules_in_rev-vdW-DF2": 142.5, "their_relaxing_in_the_gas_in_rev-vdW-DF2": -22.3, "the_D4_term_of_r²SCAN-D4": 66.7, "the_D4_term_of_PBE0-D4": 111.5}, "in_rev-vdW-DF2": {"mean_bonds_Å": {"measured": {"Bi–O": 2.055}, "relaxed_crystal": {"Bi–O": 2.125}, "gas": {"Bi–O": 2.101}}, "crystal": {"density_g_per_cm3": 1.883, "short_contacts_between_molecules_Å": {"C···H": 2.62, "H···H": 2.22, "C···C": 3.63, "Bi···Bi": 4.06}, "lowest_optical_modes_at_Γ_cm-1": "14 22 24 24 27 30 30 34 34 38 38 39", "space_group": "P6_3", "hall_symbol": "P 6c", "cell_Å_and_degrees": [16.828, 16.828, 9.241, 90.0, 90.0, 120.0], "fractional_sites": "Bi 0.6667 0.3333 0.4881; Bi 0.6667 0.3333 0.9277; Bi 0.0000 0.0000 0.9509; O 0.6791 0.4451 0.3601; O 0.6493 0.4243 0.7913; O 0.1165 0.0751 0.8171; C 0.8176 0.5308 0.2206; C 0.8217 0.5465 0.4901; C 0.7392 0.6074 0.3412; C 0.7639 0.5315 0.3540; C 0.6022 0.5274 0.7058; C 0.6263 0.5174 0.9716; C 0.4916 0.3878 0.8460; C 0.5920 0.4631 0.8304; C 0.2757 0.1575 0.7597; C 0.2101 0.0102 0.9003; C 0.2246 0.1517 0.0158; C 0.2056 0.0977 0.8742; H 0.8310 0.4732 0.2288; H 0.8835 0.5956 0.2103; H 0.7770 0.5221 0.1223; H 0.8460 0.4964 0.4939; H 0.7811 0.5386 0.5882; H 0.8829 0.6155 0.4913; H 0.8013 0.6751 0.3266; H 0.7035 0.6099 0.4395; H 0.6936 0.5944 0.2479; H 0.5557 0.5551 0.7214; H 0.5856 0.4904 0.6019; H 0.6732 0.5852 0.6997; H 0.5883 0.5535 0.9966; H 0.6998 0.5688 0.9623; H 0.6172 0.4722 0.0643; H 0.4832 0.3391 0.9325; H 0.4657 0.3492 0.7447; H 0.4486 0.4179 0.8744; H 0.2703 0.2190 0.7378; H 0.2639 0.1191 0.6580; H 0.3461 0.1799 0.7968; H 0.1593 0.9665 0.9825; H 0.2784 0.0267 0.9407; H 0.1958 0.9703 0.7998; H 0.2184 0.2132 0.9989; H 0.2945 0.1739 0.0553; H 0.1763 0.1093 0.1019"}, "gas": {"Bi(OtBu)3": {"search": "The learned potential OrbMol-v2 relaxed 40 shaken starts, with any groups turned, and no other isomer tried. DFT relaxed the shape that it has in the crystal's start, and the potential's lowest. They ended within 0.3 kJ/mol.", "ligand_atoms_at_bonding_distance": "Bi has 3 O", "dipole_D": 1.55, "symmetry_within_0.3_Å": {"symmetry_number": 3, "is_chiral": true}, "lowest_modes_cm-1": "23 23 38 48 50 50 83 83 115 134 138 138", "structure_Å": "Bi -0.576 -0.416 0.352; O 0.157 1.314 1.292; O 1.264 -1.350 -0.043; O -0.921 0.397 -1.555; C 2.574 1.552 1.247; C 1.457 0.149 3.016; C 1.122 2.641 2.996; C 2.199 -0.874 -2.234; C 0.478 -2.692 -1.941; C 2.764 -2.953 -0.925; C -0.128 2.674 -1.850; C -2.376 2.224 -0.806; C -1.989 1.681 -3.230; C 1.333 1.395 2.132; C 1.659 -1.959 -1.295; C -1.350 1.749 -1.840; H 2.699 0.663 0.613; H 3.479 1.681 1.862; H 2.466 2.436 0.600; H 1.637 -0.749 2.402; H 0.539 0.011 3.612; H 2.302 0.246 3.716; H 1.989 2.811 3.654; H 0.222 2.526 3.620; H 0.989 3.525 2.355; H 1.404 -0.152 -2.471; H 2.567 -1.318 -3.173; H 3.031 -0.338 -1.753; H -0.309 -1.978 -2.237; H 0.061 -3.434 -1.241; H 0.797 -3.226 -2.850; H 3.160 -3.449 -1.825; H 2.373 -3.721 -0.241; H 3.589 -2.428 -0.422; H 0.337 2.694 -0.854; H -0.417 3.701 -2.128; H 0.613 2.313 -2.580; H -1.915 2.303 0.193; H -3.228 1.526 -0.765; H -2.767 3.220 -1.069; H -2.321 2.679 -3.557; H -2.858 1.006 -3.219; H -1.261 1.297 -3.960"}}}, "run_times": ["r²SCAN single point on a molecule, to choose its spin, in VASP (43 atoms): 73 s on 16 vCPUs (AMD EPYC).", "rev-vdW-DF2 relaxation of a crystal and its cell in VASP (258 atoms): 1,635 s on 32 vCPUs (AMD EPYC).", "rev-vdW-DF2 force constants of a crystal by finite differences in VASP, 33 runs (516 atoms): 3,729 to 7,658 s each on 32 vCPUs (AMD EPYC, Intel Xeon).", "phonons and free energies from the force constants, in Phonopy (258 atoms): 21 s on 4 vCPUs (Intel Xeon).", "single points on a crystal, up to r²SCAN+rVV10, in VASP (258 atoms): 1,084 s on 32 vCPUs (AMD EPYC).", "single points on a crystal, up to PBE0, in VASP (258 atoms): 2,137 s on 32 vCPUs (AMD EPYC).", "rev-vdW-DF2 single point on a molecule in its crystal's shape, in VASP, 3 runs (43 atoms): 125 to 150 s each on 16 vCPUs (AMD EPYC, Intel Xeon).", "a search of a molecule's shapes, with the learned potential OrbMol-v2 (43 atoms): 135 s on 8 vCPUs (AMD EPYC).", "rev-vdW-DF2 relaxation of a molecule in VASP, 2 runs (43 atoms): 522 to 624 s each on 16 vCPUs (AMD EPYC).", "rev-vdW-DF2 force constants of a molecule by finite differences in VASP, 3 runs (43 atoms): 1,183 to 1,633 s each on 16 vCPUs (AMD EPYC).", "single points on a molecule, up to r²SCAN+rVV10, in VASP (43 atoms): 281 s on 16 vCPUs (AMD EPYC).", "single points on a molecule, up to PBE0, in VASP (43 atoms): 339 s on 16 vCPUs (AMD EPYC)."]}